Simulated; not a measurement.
{"formula": "Nb3AuGa2", "space_group": "Cmmm", "property": "Bader charges", "method": {"name": "r²SCAN, with Bader's analysis of the density", "program": "our DFT code", "known_error": "In our tests on over 100 crystals, our DFT code's and VASP's mean charges of an element differed by 0.01 e in the median, and by about 0.3 e at most, in perchlorates, where our DFT code's match a calculation with all the electrons."}, "notes": ["Sites are numbered by element in the order of the structure's list, and are given only where an element's atoms differ by 0.05 e or more.", "A Bader charge is not an oxidation state: in a salt it's usually smaller, and in an alloy it also counts how the atoms share the space.", "Our own script averages the atoms' charges, and gives any maximum of the density on a bond between two like atoms of a non-metal or metalloid to those atoms.", "Electrons between the atoms, as in an electride, count as an atom's unless the density has a maximum there.", "The values leave out spin–orbit coupling."], "structure": {"cell": {"a": 4.07, "b": 11.577, "c": 4.258}, "sites": [["Nb", "2a", 0, 0, 0], ["Nb", "4i", 0, 0.3301, 0], ["Au", "2c", 0.5, 0, 0.5], ["Ga", "4j", 0, 0.1635, 0.5]], "relaxed_in": "r²SCAN", "starting_structure": "a calculated one from the Alexandria database"}, "values": {"mean_charges_e": {"Nb": 0.73, "Au": -1.41, "Ga": -0.39}, "charges_of_unlike_sites_e": {"Nb1": 0.81, "Nb2": 0.69}, "mean_basin_volumes_Å3": {"Nb": 15.4, "Au": 21.6, "Ga": 16.2}}, "ground_state": {"method": "r²SCAN", "program": "our DFT code", "energy_above_hull_meV_per_atom": 85, "magnetic_order": "none"}, "run_times": {"this_property": ["Our DFT code, r²SCAN single point with Bader charges (6 atoms, 864 k-points): 24 s on 4 vCPUs (AMD EPYC)."]}}